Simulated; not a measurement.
{"formula": "YbVO4", "space_group": "I4_1/amd", "property": "relaxed structure and ground state", "method": {"name": "revPBE+D3", "program": "dft", "in_general": "The crystal is relaxed with density functional theory in a plane-wave PAW code, using revPBE+D3, with spin. That is revPBE, a GGA functional, with the D3(BJ) correction for dispersion forces. DFT starts from a learned potential's guess (PET-MAD or PET-OMat) where that lies near the starting structure, and from the starting structure too where the guess goes far. A few collinear magnetic orders are tried wherever a moment survives, and the relaxation keeps the starting symmetry unless such an order lowers it. All this is at 0 K, for perfectly ordered crystals, without zero-point energy, spin–orbit coupling or a Hubbard U.", "caveats": ["The ground state's runs didn't search the filling of the open d or f shell, so a state of lower energy, perhaps with a gap, may have been missed."]}, "notes": ["Yb's 4f electrons are in the valence. Functionals often place such levels poorly, and we haven't tested revPBE+D3 on them."], "caution": "Some of these results are doubtful; see the notes after them.", "values": {"volume_Å3_per_atom": 13.14, "density_g_per_cm3": 6.07, "formation_energy_eV_per_atom": -2.622, "band_gap_eV": 0.0, "magnetic_order": "ferromagnetic", "net_spin_moment_μB_per_formula_unit": 1.0, "largest_atomic_spin_moment_μB": 0.84}, "structure": {"origin_choice": 2, "cell": {"a": 7.089, "c": 6.275}, "sites": [["Yb", "4a", 0, 0.75, 0.125], ["V", "4b", 0, 0.25, 0.375], ["O", "16h", 0, 0.0628, 0.2017]], "relaxed_in": "revPBE+D3", "starting_structure": "a calculated one from the Materials Project", "before_relaxation": {"space_group": "I4_1/amd", "origin_choice": 2, "cell": {"a": 7.285, "c": 6.414}, "sites": [["Yb", "4a", 0, 0.75, 0.125], ["V", "4b", 0, 0.25, 0.375], ["O", "16h", 0, 0.0632, 0.2066]]}}, "notes_on_the_results": {"notes": ["Relaxed YbVO₄: space group I4_1/amd, 12 atoms in the primitive cell, 13.14 Å³ per atom, 6.07 g/cm³", "Neighbours: Yb has 8 O (4 at 2.27 and 4 at 2.44 Å) [distorted YbO₈ triangular dodecahedron]. V has 4 O at 1.72 Å [VO₄ tetrahedron, angles 101 to 114°]. O has 1 V at 1.72 Å and 2 Yb at 2.27 and 2.44 Å. The shortest Yb–V distance is 3.14 Å, Yb–Yb 3.88 Å and V–V 3.88 Å.", "Formation energy: −2.622 eV per atom, from fcc Yb (space group Fm-3m), bcc V (space group Im-3m) and O₂ molecules.", "Magnetism: ferromagnetic, with a net moment of 1.00 μB per formula unit (μ₀M = 0.148 T). The moments within atomic spheres, whose radii are about 0.4 of each atom's shortest bond and so grow with it, are Yb 0.84, O 0.04 μB.", "This is the lowest state found from 20 collinear starts. On one structure close to the final one, rougher runs with fewer k-points give the states these energies in meV per Yb, by the share of Yb–Yb pairs that are opposed: parallel, 0; none at 3.85 Å and half at 3.90 Å, +7.0; half at 3.85 Å and all at 3.90 Å, +10.0; none at 3.85 Å and all at 3.90 Å, +12.2; all at 3.85 Å and none at 3.90 Å, +14.1. With each relaxed and with the full k-points, the best other state (half at 3.85 Å and none at 3.90 Å) lies 6.3 meV per Yb higher. The list leaves out further states, from +16.9 up.", "The starting symmetry leaves electrons in a partly filled degenerate level, so strains that split it were tried too, and led to this state.", "Spin–orbit coupling, which is left out here, splits an f shell's levels by itself, so the real crystal may have no such gain and no such distortion.", "That distortion shifts atoms by up to 0.02 Å, which is averaged out in the structure above. Before that averaging, Yb has 8 O (4 at 2.27, 2 at 2.42 and 2 at 2.46 Å).", "Band gap (revPBE+D3): none, so it is a metal. The density of states at the Fermi level, averaged over about 0.1 eV, is 1.85 per eV per atom. Its spin polarisation is 100%, in favour of the minority spin. It is a half-metal: the majority spin has a gap of 3.06 eV, with the Fermi level 0.35 eV above the gap's lower edge."]}, "run_times": {"this_calculation": ["revPBE+D3 single point, 21 runs: from 3 s (12 atoms, 5×5×5 k-mesh, light settings) to 1.9 min (12 atoms, 5×5×5 k-mesh, spin-polarised, light settings) on 4 vCPUs, summing to 13 min.", "revPBE+D3 single point, 9 runs (spin-polarised): from 13 s (24 atoms, 64 k-points, light settings) to 2.3 min (48 atoms, 144 k-points) on 16 vCPUs, summing to 7.2 min.", "revPBE+D3 single point (24 atoms, 288 k-points, spin-polarised): 6.2 min on 32 vCPUs (AMD EPYC).", "revPBE+D3 relaxation, 5 runs (spin-polarised): from 24 s (12 atoms, 256 k-points, 7 steps) to 5.2 min (48 atoms, 64 k-points, 6 steps) on 16 vCPUs, summing to 12 min.", "revPBE+D3 single point, with its SCF unconverged (24 atoms, 288 k-points, spin-polarised): 2.5 min on 16 vCPUs (AMD EPYC).", "revPBE+D3 single point with band energies, 2 runs (12 atoms, 576 k-points, spin-polarised): 21 s (bands at 11 k-points) and 27 s (bands at 244 k-points) on 16 vCPUs (AMD EPYC).", "s-dftd3, D3 dispersion energies at several volumes (12 atoms): 1 s on 4 vCPUs (AMD EPYC).", "Together these used 10 vCPU-hours."]}}